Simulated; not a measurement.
{"formula": "GaSiTe3", "space_group": "C2/m", "property": "Bader charges", "method": {"name": "r²SCAN+rVV10, with Bader's analysis of the density", "program": "our DFT code", "known_error": "In our tests on over 100 crystals, our DFT code's and VASP's mean charges of an element differed by 0.01 e in the median, and by about 0.3 e at most, in perchlorates, where our DFT code's match a calculation with all the electrons."}, "notes": ["Sites are numbered by element in the order of the structure's list, and are given only where an element's atoms differ by 0.05 e or more.", "A Bader charge is not an oxidation state: in a salt it's usually smaller, and in an alloy it also counts how the atoms share the space.", "Our own script averages the atoms' charges, and gives any maximum of the density on a bond between two like atoms of a non-metal or metalloid to those atoms.", "The values leave out spin–orbit coupling."], "caution": "The crystal's structure or ground state is in some doubt; see the notes after the results.", "values": {"mean_charges_e": {"Ga": 0.54, "Si": 0.84, "Te": -0.46}, "charges_of_unlike_sites_e": {"Te1": -0.42, "Te2": -0.51, "Te3": -0.46}, "mean_basin_volumes_Å3": {"Ga": 17.7, "Si": 16.3, "Te": 40.0}}, "structure": {"cell": {"a": 15.158, "b": 3.913, "c": 10.508, "beta": 98.85}, "sites": [["Ga", "4i", 0.0742, 0, 0.4666], ["Si", "4i", 0.4118, 0, 0.198], ["Te", "4i", 0.135, 0, 0.9516], ["Te", "4i", 0.3229, 0, 0.3821], ["Te", "4i", 0.4222, 0, 0.7251]], "relaxed_in": "r²SCAN+rVV10", "starting_structure": "a calculated one from the Alexandria database"}, "ground_state": {"method": "r²SCAN+rVV10", "program": "our DFT code", "energy_above_hull_meV_per_atom": 102, "magnetic_order": "none"}, "notes_on_the_results": {"notes": ["The remaining notes are on the crystal's structure and ground state.", "Another structure of this formula, one built by analogy with a form of AlSiTe₃, in space group P-31m, lies 51 meV per atom below the crystal.", "In r²SCAN+rVV10, a gap as narrow as this crystal's is often half the real one, or less."]}, "run_times": {"this_property": ["Our DFT code, r²SCAN+rVV10 single point with Bader charges (10 atoms, 120 k-points): 27 s on 4 vCPUs (AMD EPYC)."]}}